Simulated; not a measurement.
{"formula": "K2Li2CeS4", "space_group": "C2/m", "property": "electric field gradients and quadrupole couplings", "method": {"name": "r²SCAN", "program": "dft", "known_error": "In our tests on 74 crystals, 83 quadrupole couplings of various elements lay typically 10% from the measured ones, and within 25% four times in five, though small ones can be far off."}, "notes": ["The gradients are for atoms at rest. Vzz is the tensor's principal value of largest size. A coupling is the size of eQVzz/h, for the isotope's tabulated quadrupole moment Q (Stone, IAEA, INDC(NDS)-0833, 2021). A site's number counts its element's sites in the structure's order.", "Spin–orbit coupling is left out, which can move the gradients at and beside Ce. In our tests it moved some heavy elements' by next to nothing, and Bi's in Bi₂Se₃ by over half.", "The remaining notes are on the crystal's structure and ground state.", "r²SCAN leaves the 4f electron of trivalent Ce at the Fermi level, which can make an insulator a metal. A partly filled 4f shell has several states in r²SCAN, and a calculation can end in one that is up to 0.1 eV per atom above the lowest.", "The gap in r²SCAN is typically 20 to 30% too narrow, by our tests."], "caution": "The crystal's structure or ground state is in some doubt; see the notes after the results.", "structure": {"cell": {"a": 14.785, "b": 4.111, "c": 7.446, "beta": 110.44}, "sites": [["K", "4i", 0.1384, 0, 0.5623], ["Li", "4i", 0.3173, 0, 0.01], ["Ce", "2a", 0, 0, 0], ["S", "4i", 0.1963, 0, 0.1691], ["S", "4i", 0.4826, 0, 0.2323]], "relaxed_in": "r²SCAN", "starting_structure": "a calculated one from the Alexandria database"}, "values": {"sites": {"K": {"Vzz_1e21_V_per_m2": -0.59, "asymmetry": 0.31, "isotope": "39K", "quadrupole_coupling_size_MHz": 0.867, "highest_NQR_line_MHz": 0.441}, "Li": {"Vzz_1e21_V_per_m2": -0.042, "asymmetry": 0.57, "Vzz_axis": "along b", "isotope": "7Li", "quadrupole_coupling_size_MHz": 0.041, "highest_NQR_line_MHz": 0.022}, "Ce": {"Vzz_1e21_V_per_m2": 8.75, "asymmetry": 0.07}, "S1": {"Vzz_1e21_V_per_m2": -1.01, "asymmetry": 0.33, "isotope": "33S", "quadrupole_coupling_size_MHz": 1.7, "highest_NQR_line_MHz": 0.865}, "S2": {"Vzz_1e21_V_per_m2": -0.72, "asymmetry": 0.23, "isotope": "33S", "quadrupole_coupling_size_MHz": 1.2, "highest_NQR_line_MHz": 0.607}}}, "ground_state": {"method": "r²SCAN", "program": "dft", "energy_above_hull_meV_per_atom": 7, "magnetic_order": "none"}, "notes_on_the_results": {"notes": ["The remaining notes are on the crystal's structure and ground state.", "Its Ce comes out tetravalent, with no moment, which is doubtful in a compound without N, O, F or Cl: in our tests Ce was trivalent in all 30 such compounds that had a gap and a measured structure, though most of their formulas ask for that. So the real crystal, if it exists, may have moments on Ce, and then a narrower gap or none, whatever the method's usual error."]}, "run_times": {"this_property": ["r²SCAN single point with electric field gradients (9 atoms, 200 k-points): 24 s on 4 vCPUs (Intel Xeon)."]}}